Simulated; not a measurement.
{"material": "amorphous Ga₈Se₆₂S₃₀", "nominal_atomic_percent": {"Ga": 8.0, "S": 30.0, "Se": 62.0}, "how_its_cells_were_made": "A learned potential (a NEP) cooled 6 melts of about 100 atoms (starting temperature 1200 K) at 0.7 K/ps, under 0.3 GPa, and another, PET-MAD, annealed them. VASP, in r²SCAN+rVV10 without spin, then relaxed each glass's atoms and volume at 0 K. The melts were cooled under a load, which was chosen to bring six trial glasses near their measured densities. So fast a quench leaves more disorder than a real glass has, and the composition may really crystallise or unmix.", "cell": "Number 5 of 6. One cell's values scatter about the glass's.", "atoms_in_the_cell": {"Ga": 8, "S": 30, "Se": 62}, "structure": {"method": "A learned potential's quench, last relaxed in r²SCAN+rVV10 by our DFT code.", "cubic_cell_side_angstrom": 14.105, "positions_angstrom": {"Ga": [[12.3, 1.98, 5.15], [10.43, 1.15, 7.96], [8.0, 13.87, 12.34], [13.62, 2.8, 8.07], [8.85, 0.75, 4.84], [13.81, 1.93, 2.47], [2.54, 1.53, 1.18], [0.74, 4.43, 4.99]], "S": [[7.36, 4.4, 4.24], [13.11, 4.88, 10.68], [7.4, 12.48, 3.08], [14.06, 9.96, 6.61], [13.89, 1.22, 6.5], [9.94, 5.21, 9.27], [3.97, 6.68, 10.03], [0.51, 2.29, 0.43], [9.56, 12.39, 13.04], [3.96, 10.28, 9.64], [7.27, 0.71, 0.38], [8.79, 13.16, 6.38], [5.83, 0.97, 6.58], [12.92, 11.59, 11.24], [11.78, 2.29, 9.32], [1.6, 11.86, 3.42], [1.45, 6.48, 4.2], [6.98, 5.97, 3.08], [5.3, 4.2, 7.12], [10.77, 13.19, 6.99], [10.19, 2.37, 13.64], [13.04, 3.67, 3.72], [7.83, 4.64, 12.51], [4.58, 1.71, 9.89], [11.32, 9.04, 4.68], [9.06, 8.22, 7.16], [7.47, 9.4, 7.39], [2.56, 3.05, 4.63], [8.71, 7.24, 3.08], [10.36, 6.08, 3.18]], "Se": [[3.01, 12.91, 6.36], [10.02, 0.14, 2.79], [10.75, 9.34, 0.57], [13.89, 12.22, 6.87], [2.43, 5.97, 8.6], [12.31, 0.16, 3.45], [3.06, 2.1, 8.37], [4.44, 3.03, 1.04], [10.1, 2.56, 5.92], [12.45, 8.52, 13.36], [1.28, 2.62, 9.8], [5.26, 12.97, 6.97], [0.04, 5.39, 0.43], [4.04, 9.68, 7.46], [6.11, 7.16, 0.07], [9.86, 10.65, 4.76], [3.2, 5.83, 2.97], [0.43, 6.52, 11.13], [8.0, 10.8, 12.93], [3.8, 10.02, 13.29], [13.89, 7.65, 0.96], [1.86, 9.15, 12.31], [13.74, 11.73, 0.44], [9.71, 10.98, 9.64], [11.03, 5.43, 1.18], [5.63, 1.88, 13.51], [5.47, 8.66, 12.39], [8.56, 10.54, 2.67], [1.2, 10.5, 1.72], [8.66, 1.61, 11.03], [1.67, 5.47, 12.85], [7.18, 5.06, 6.41], [5.61, 8.02, 7.07], [10.2, 3.19, 1.57], [3.78, 12.24, 3.3], [3.63, 5.61, 6.54], [8.72, 9.4, 11.01], [4.12, 13.73, 10.54], [11.99, 10.39, 9.68], [6.48, 1.18, 4.47], [8.29, 0.57, 8.95], [1.85, 10.4, 10.28], [12.63, 13.69, 10.32], [2.3, 13.83, 12.09], [4.55, 4.94, 11.25], [1.52, 12.8, 8.27], [8.6, 6.92, 9.04], [11.03, 5.36, 11.22], [6.24, 12.89, 1.32], [3.44, 7.8, 1.71], [8.18, 6.72, 13.16], [6.79, 4.58, 10.58], [5.35, 9.0, 2.54], [2.99, 13.47, 0.19], [6.32, 12.24, 11.81], [13.82, 4.97, 7.07], [11.74, 11.41, 1.49], [1.85, 1.19, 3.6], [13.3, 0.75, 12.23], [11.46, 0.54, 13.71], [4.62, 10.29, 4.33], [13.43, 9.78, 4.52]]}}, "density": {"method": "The volume that VASP's r²SCAN+rVV10 gave after the learned potential's quench.", "known_error": "It was about 4% under the measured density in 32 chalcogenide glasses and films.", "g_per_cm3": 3.8}, "thermal_conductivity": {"method": "Calculated by the harmonic theory of Allen and Feldman, in r²SCAN+rVV10 without spin, by our plane-wave PAW DFT code. That relaxed the cell's atoms again at its volume, to 0.003 eV/Å, and found its force constants by perturbation theory, at 420 eV and Γ. They were interpolated to 4×4×4 wavevectors. The long-ranged forces of the Born charges are left out in this cell, where the filled and empty levels at that k-point, which may be a defect's, lie within 0.5 eV, and the levels there are smeared by 0.05 eV. A mode's diffusivity sums its couplings to the others by the heat flux, and we gave that sum's delta function a Gaussian's standard deviation of 0.41 meV, which is four spacings of the lower half of the modes. The modes have Bose–Einstein statistics, and the structure is frozen at every temperature. Anharmonicity, the long free paths of sound waves, any electrons' heat and a film's interfaces are left out.", "known_error": "It usually reads low, and it failed its check on changes. For about 35 chalcogenide glasses and films at room temperature, it gave a median of about 0.75 of the measured value, and 0.6 to 1.15 for eight in ten. Most bulk selenides read about 0.7, as did Ge₂Sb₂Te₅, the best-measured film, while one laboratory's films and two Te-rich glasses mostly read high. It followed the changes among bulk Ge–Ga–Se glasses, but among like tellurides it did worse than assuming none. Other temperatures are unchecked, and many such glasses soften or crystallise below 600 K.", "at_300_k_w_per_m_k": 0.156, "along_x_y_and_z_at_300_k_w_per_m_k": [0.179, 0.132, 0.156], "by_temperature_w_per_m_k": {"100 K": 0.144, "150 K": 0.151, "200 K": 0.153, "250 K": 0.155, "300 K": 0.156, "400 K": 0.156, "500 K": 0.157, "600 K": 0.157}, "notes_on_the_results": {"cautions": ["It had an imaginary mode of 3.6 cm⁻¹ at Γ, and was pushed along that and relaxed again."]}}, "run_times": ["r²SCAN+rVV10 relaxation, perturbation theory and Allen–Feldman sums in our DFT code (100 atoms): 6,892 s on 16 vCPUs (AMD EPYC)."]}